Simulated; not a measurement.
{"formula": "Ag3VS4", "space_group": "P-43m", "property": "band gap under pressure", "method": {"name": "r²SCAN+rVV10, from cells of slightly less and more volume with the shape and atoms relaxed, at 0 K", "program": "dft", "known_error": "In our tests of r²SCAN on nine mostly stiff crystals without moments, the gap's dE/d ln V was on average 1.0 eV from the measured one and its dE/dP 7 meV per GPa, though a soft crystal's error per GPa can be many times that."}, "notes": ["The remaining notes are on the crystal's structure and ground state.", "r²SCAN+rVV10 puts Cu's and Ag's filled d levels too high, so such a compound's gap is typically 0.6 to 1.1 eV too narrow, and can close."], "caution": "Some of these results are doubtful; see the notes after them.", "values": {"gap_slope_with_pressure_meV_per_GPa": 36.0, "gap_slope_with_log_volume_eV": -0.97, "least_direct_gap_slope_with_log_volume_eV": -1.3, "hydrostatic_bulk_modulus_GPa": 27.0}, "structure": {"cell": {"a": 5.922}, "sites": [["Ag", "3c", 0, 0.5, 0.5], ["V", "1b", 0.5, 0.5, 0.5], ["S", "4e", 0.2817, 0.2817, 0.2817]], "relaxed_in": "r²SCAN+rVV10", "starting_structure": "a calculated one, made by putting other elements into a structure from the Materials Project or the Crystallography Open Database and relaxing it with the learned potential PET-OMat"}, "ground_state": {"method": "r²SCAN+rVV10", "program": "dft", "energy_above_hull_meV_per_atom": 58, "band_gap_eV": 0.89, "magnetic_order": "none"}, "notes_on_the_results": {"notes": ["With 2% less and more volume (steps of 0.02 in ln V), and the shape and atoms relaxed, the pressure changes by +0.57 and −0.51 GPa, which is a bulk modulus of 27.0 GPa.", "The r²SCAN+rVV10 gap changes by +21 meV when squeezed and by −18 meV when stretched, so dE/d ln V is −0.97 eV and dE/dP is 36.0 meV per GPa.", "The least direct gap changes by +27 meV when squeezed and by −25 meV when stretched, so its dE/d ln V is −1.30 eV and its dE/dP is 48.2 meV per GPa.", "A slope of under 1 eV in the volume is within the method's error, so even its sign is unsure.", "The remaining notes are on the crystal's structure and ground state.", "The crystal lies 58 meV per atom above another structure of this formula, one from our own calculations in space group Pmn2_1."]}, "run_times": {"this_property": ["r²SCAN+rVV10 relaxation in a fixed cell, 2 runs (8 atoms, 256 k-points): 21 s (1 step) and 32 s (3 steps) on 4 vCPUs (Intel Xeon).", "r²SCAN+rVV10 relaxation in a fixed cell (8 atoms, 256 k-points, 3 steps): 12 s on 16 vCPUs (Intel Xeon).", "r²SCAN+rVV10 single point with band energies, 3 runs (8 atoms, 108 k-points, bands at 26 k-points): 18 s each on 4 vCPUs (Intel Xeon), summing to 54 s.", "Together these used 10 vCPU-minutes."]}}